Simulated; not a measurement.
{"formula": "Sr3WN4", "space_group": "Pmn2_1", "property": "electronic permittivity and Born charges", "method": {"name": "HSE06 perturbation theory, with the ions held, on the structure from r²SCAN", "program": "dft", "known_error": "In our tests of HSE06 on 19 crystals without moments, the electronic permittivity was typically 2% from the measured one, and at worst 35% too low."}, "notes": ["The indices and the reflectance, at normal incidence, hold well below the gap and above the vibrations, and the polarisability is by Clausius and Mossotti's relation. A single permittivity is a mean over directions, and the single index and the reflectance follow from the mean electronic permittivity. The principal indices are listed lowest first, and the birefringence is their spread.", "Tensors have x along a and y in the plane of a and b, and a Born tensor is that of the atom at its site's listed position, with a row for each direction of the field. An element's sites are numbered in the structure's order.", "The structure's stability wasn't tested in HSE06.", "The values leave out spin–orbit coupling.", "The remaining notes are on the crystal's structure and ground state.", "The gap in r²SCAN is typically 20 to 30% too narrow, by our tests."], "caution": "The crystal's structure or ground state is in some doubt; see the notes after the results.", "values": {"electronic_permittivity": 4.38, "refractive_index": 2.09, "principal_refractive_indices": [2.074, 2.097, 2.105], "birefringence": 0.031, "reflectance_below_the_gap": 0.125, "electronic_polarisability_Å3_per_formula_unit": 19.6, "electronic_permittivity_tensor": [[4.4, 0, 0], [0, 4.3, 0], [0, 0, 4.43]], "born_charges_e": [{"site": "Sr1", "mean": 2.37, "tensor": [[2.61, 0, 0], [0, 2.02, -0.08], [0, -0.45, 2.49]]}, {"site": "Sr2", "mean": 2.34, "tensor": [[2.16, -0.32, 0.01], [0.12, 2.5, -0.04], [0.34, -0.2, 2.35]]}, {"site": "W", "mean": 3.16, "tensor": [[3.52, 0, 0], [0, 2.96, 0.02], [0, 0, 3.0]]}, {"site": "N1", "mean": -2.49, "tensor": [[-1.6, 0, 0], [0, -3.95, -0.5], [0, -0.78, -1.92]]}, {"site": "N2", "mean": -2.51, "tensor": [[-1.76, 0, 0], [0, -1.42, -0.01], [0, 0.03, -4.36]]}, {"site": "N3", "mean": -2.6, "tensor": [[-3.55, 1.18, -0.62], [0.92, -2.31, 0.25], [-0.78, 0.42, -1.96]]}]}, "structure": {"cell": {"a": 7.922, "b": 6.885, "c": 5.69}, "sites": [["Sr", "2a", 0, 0.1437, 0], ["Sr", "4b", 0.2433, 0.3255, 0.4989], ["W", "2a", 0, 0.821, 0.4662], ["N", "2a", 0, 0.0878, 0.5459], ["N", "2a", 0, 0.8161, 0.142], ["N", "4b", 0.2023, 0.692, 0.5525]], "relaxed_in": "r²SCAN", "starting_structure": "a calculated one from the Open Quantum Materials Database"}, "ground_state": {"method": "r²SCAN", "program": "dft", "energy_above_hull_meV_per_atom": 49, "magnetic_order": "none"}, "notes_on_the_results": {"notes": ["The remaining notes are on the crystal's structure and ground state.", "The crystal lies 49 meV per atom above another structure of this formula, one built by analogy with a form of Sr₃MoN₄, in space group C2/c."]}, "run_times": {"this_property": ["HSE06 single point (16 atoms, 3×3×3 k-mesh): 19 s on 16 vCPUs (AMD EPYC).", "HSE06 DFPT permittivity and Born charges with their ground state (16 atoms, 3×3×3 k-mesh, further k-points of its own for the field's response): 57 s on 32 vCPUs (AMD EPYC).", "Together these used 35 vCPU-minutes."]}}